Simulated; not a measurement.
{"formula": "Ni6GeSb", "space_group": "P4/mmm", "property": "orbital make-up of the electronic states", "method": {"name": "r²SCAN, with Löwdin's projections of the states", "program": "our DFT code", "known_error": "In our tests on 61 crystals, our DFT code and VASP agreed within 0.05 eV on a centre and 1 point on a share nine times in ten, but another choice of orbitals often changes a share by 10 to 60% of itself, and typically moves a centre by 0.1 eV, or by 0.3 for an early metal's d and 0.7 for a metal's p."}, "notes": ["Our DFT code projects the states on free atoms' orbitals, made orthogonal by Löwdin's method, and our own script averages over energy, so counts and shares are approximate.", "A shell's centre is the mean energy of the middle 80% of its filled states, over all its element's atoms, and its marks are the means around their 10% and 90% points. Its count includes its share of the bonds, so a formally empty shell has one too.", "Energies are from the Fermi level, and states are counted down to −12 eV, or −17 for Ge 4s, Ge 4p, Sb 5s and Sb 5p. A shell may have gaps between its marks, so its centre is a mean and needn't be a level. Weight in a distant band can pull a mark far out, and the centre too.", "Densities of states are of both spins, and are converged to about 5%, except beside narrow peaks and in dips. Those at the Fermi level are averaged over about 0.1 eV, so beside a steep edge they take in its tail.", "The rest of the states lies in shells that aren't named, such as most elements' outer s, or in no orbital, as between the atoms. Most metals' empty p shells aren't projected on, so their neighbours' counts and shares take in part of that weight.", "These states are calculated without spin–orbit coupling, which would split Sb 5p."], "values": {"filled_shells": {"Ni 3d": {"electrons_per_atom": 8.9, "centre_eV": -2.14, "lower_mark_eV": -4.1, "upper_mark_eV": -0.8}, "Ge 4s": {"electrons_per_atom": 1.5, "centre_eV": -10.04, "lower_mark_eV": -11.8, "upper_mark_eV": -4.1}, "Ge 4p": {"electrons_per_atom": 3.1, "centre_eV": -5.08, "lower_mark_eV": -7.4, "upper_mark_eV": -2.5}, "Sb 5s": {"electrons_per_atom": 1.6, "centre_eV": -11.18, "lower_mark_eV": -13.0, "upper_mark_eV": -4.4}, "Sb 5p": {"electrons_per_atom": 3.5, "centre_eV": -5.65, "lower_mark_eV": -7.9, "upper_mark_eV": -2.8}}, "states_at_the_fermi_level_per_eV_per_atom": 0.45, "mean_states_per_eV_per_atom_in_ranges_from_the_fermi_level": {"−1.5 to 0 eV": 1.59, "−0.3 to 0 eV": 0.38, "0 to 0.3 eV": 0.8, "0 to 1.5 eV": 0.49}, "shares_at_the_fermi_level_percent": {"Ni 3d": 79, "Sb 5p": 10, "Ge 4p": 7, "the rest": 4}, "states_at_the_fermi_level_per_eV_per_atom_of_its_element": {"Ni 3d": 0.48, "Ge 4s": 0.007, "Ge 4p": 0.24, "Sb 5s": 0.009, "Sb 5p": 0.36}}, "structure": {"cell": {"a": 3.623, "c": 7.19}, "sites": [["Ni", "1a", 0, 0, 0], ["Ni", "1b", 0, 0, 0.5], ["Ni", "4i", 0, 0.5, 0.2382], ["Ge", "1c", 0.5, 0.5, 0], ["Sb", "1d", 0.5, 0.5, 0.5]], "relaxed_in": "r²SCAN", "starting_structure": "a calculated one from the Alexandria database"}, "ground_state": {"method": "r²SCAN", "program": "our DFT code", "energy_above_hull_meV_per_atom": 24, "magnetic_order": "none"}, "notes_on_the_results": {"notes": ["Within 1.5 eV of the Fermi level the density of states, per eV and atom and averaged over about 0.1 eV, is highest (3.65) at the lower end of that range. Within 1.5 eV of the Fermi level it is lowest (0.30) at the upper end of that range."]}, "run_times": {"this_property": ["Our DFT code, r²SCAN single point with density of states (8 atoms, 500 k-points, 2,916-point k-mesh for the density of states): 49 s on 4 vCPUs (AMD EPYC)."]}}